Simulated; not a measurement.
{"formula": "Fe2GaSi", "space_group": "Pm-3m", "property": "relaxed structure and formation energy", "method": {"name": "r²SCAN", "program": "dft", "known_error": "On magnetic metals in our tests, it missed measured formation enthalpies by 0.08 eV per atom and volumes by 2% on average. Its competing phases and elements may have used any of our builds. Put on one zero, their energies agreed within 0.13 meV per atom in nine of ten, but about one magnetic run in fifty ended in another state."}, "notes": ["A learned potential took the relaxation's first steps, and DFT finished it. No distortion of lower symmetry was looked for, except any that an order of spins or orbitals brings, so the crystal may be unstable against one.", "The hull is built from a list of measured and predicted phases of these elements, in the same method. Most of those were relaxed by a learned potential and then loosely by DFT, which in a few left the potential's cell as it was.", "In our tests the cohesive energies of 22 transition metals missed by 0.4 eV per atom on average, and a compound carries its elements' errors in proportion.", "The states at the Fermi level are averaged over about 0.1 eV.", "A label such as Ga1 counts that element's sites, in the structure's order.", "The formation energy is relative to ferromagnetic bcc Fe, α-Ga and diamond Si.", "r²SCAN puts the magnetic metals Cr, Fe and Co too low in energy beside many of their compounds, so one that has been made can seem unstable, most of all where that element is among its competing phases. In our tests, the formation energies of CoSb, Co₂P, Zr₂Co, HfCo₂, FeGe, FeSi and Cr₃Si lay about 0.1 to 0.2 eV per atom above measured ones, but those of Pt's alloys with Cr or Fe (CrPt₃, FePt, FePt₃ and Fe₃Pt) lay about as far below."], "caution": "Some of these results are doubtful; see the notes after them.", "structure": {"cell": {"a": 5.581}, "sites": [["Fe", "8g", 0.258, 0.258, 0.258], ["Ga", "1a", 0, 0, 0], ["Ga", "3d", 0.5, 0, 0], ["Si", "1b", 0.5, 0.5, 0.5], ["Si", "3c", 0, 0.5, 0.5]], "relaxed_in": "r²SCAN", "before_relaxation": {"source": "a calculated one from the Open Quantum Materials Database", "space_group": "Pm-3m", "cell": {"a": 5.639}, "sites": [["Fe", "8g", 0.2583, 0.2583, 0.2583], ["Ga", "1a", 0, 0, 0], ["Ga", "3d", 0.5, 0, 0], ["Si", "1b", 0.5, 0.5, 0.5], ["Si", "3c", 0, 0.5, 0.5]]}}, "values": {"formation_energy_eV_per_atom": -0.049, "energy_above_hull_meV_per_atom": 150, "cohesive_energy_eV_per_atom": 4.26, "band_gap_eV": 0.0, "states_at_fermi_level_per_eV_per_atom": 0.69, "unenhanced_sommerfeld_coefficient_mJ_per_K2_per_mol_of_atoms": 1.64, "density_g_per_cm3": 8.0, "volume_Å3_per_atom": 10.87, "magnetic_order": "ferromagnetic", "kind_of_order_is_decided_in_this_method": false, "net_moment_μB_per_formula_unit": 0.27, "dimensions_of_bonding": 3, "is_polar": false, "nearest_neighbours_Å": {"Fe–Si": 2.34, "Fe–Ga": 2.44}, "neighbours": {"Fe": "4 Si (1 at 2.34 and 3 at 2.39 Å), 4 Ga (3 at 2.44 and 1 at 2.49 Å) and 6 Fe (3 at 2.70 and 3 at 2.88 Å)", "Ga1": "8 Fe at 2.49 Å and 6 Ga at 2.79 Å", "Ga2": "8 Fe at 2.44 Å, 2 Ga at 2.79 Å and 4 Si at 2.79 Å", "Si1": "8 Fe at 2.34 Å [cube]", "Si2": "8 Fe at 2.39 Å, 4 Ga at 2.79 Å and 2 Si at 2.79 Å"}, "lowest_mixture_of_other_formulas": [{"formula": "FeGa3", "space_group": "P4_2/mnm", "share_of_atoms": 0.333, "formation_energy_eV_per_atom": -0.103, "structure_is_from": "the Materials Project"}, {"formula": "Fe3Si", "space_group": "Pm-3n", "share_of_atoms": 0.333, "formation_energy_eV_per_atom": -0.217, "structure_is_from": "our own calculations"}, {"formula": "FeSi", "space_group": "P2_13", "share_of_atoms": 0.333, "formation_energy_eV_per_atom": -0.276, "structure_is_from": "the Materials Project"}], "energy_above_that_mixture_meV_per_atom": 150}, "notes_on_the_results": {"notes": ["The Fe₃Si in the mixture lies 15 meV per atom below a measured form, which is in space group Fm-3m (COD 9015475).", "Another structure of this formula, one built by analogy with a form of Fe₂AlSi, in space group Fm-3m, lies 23 meV per atom above the crystal.", "The magnetic order is undecided, since the lowest states are too close to rank with confidence. DFT often gives a metal weak moments that the real one lacks, so this one's may not be real."]}, "run_times": {"relaxation_and_ground_state": ["The learned potential PET-OMat, first guess at the structure, which DFT may not use (16 atoms): 10 s on 4 vCPUs (AMD EPYC).", "r²SCAN single point, 10 runs (16 atoms): from 8 s (256 k-points, light settings) to 63 s (500 k-points, spin-polarised) on 4 vCPUs (AMD EPYC), summing to 4.7 min.", "r²SCAN single point, 33 runs (spin-polarised): from 9 s (16 atoms, 686 k-points) to 40 s (16 atoms, 256 k-points, light settings) on 16 vCPUs (AMD EPYC), summing to 11 min.", "r²SCAN relaxation, 3 runs (16 atoms, 256 k-points, spin-polarised): from 15 s (6 steps) to 23 s (7 steps) on 16 vCPUs (AMD EPYC), summing to 54 s.", "r²SCAN single point with band energies (16 atoms, 686 k-points, bands at 68 k-points, spin-polarised): 15 s on 16 vCPUs (AMD EPYC).", "Together these used 3.7 vCPU-hours."]}}